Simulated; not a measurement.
{"formula": "C12H18O2S", "space_group": "P-1", "property": "refractive index and optical absorption", "method": {"name": "r²SCAN+rVV10 by independent particles, moved to HSE06's gap, without excitons, local fields, phonons or spin–orbit coupling", "program": "dft", "known_error": "In our tests on three crystals of molecules or rare-gas atoms the refractive index was 6 to 9% too high, partly because their relaxed cells are denser than the measured ones."}, "notes": ["Local fields, which are strong in a molecule or a molecular ion, would lower the index most along its bonds, and can halve the birefringence, though they hardly changed a carbonate's.", "The onsets rest on HSE06's gap, which is too narrow in such crystals, and leave out excitons, which lower a real edge and so take back much of that error, or reverse it. In our two tests, that gap lay 0.3 and 0.4 eV above the measured edge of absorption.", "Coordinates of k are in the reciprocal axes of the conventional cell.", "The remaining notes are on the crystal's structure and ground state.", "In a crystal of molecules, the gap in r²SCAN+rVV10 was typically 35 to 45% narrower than by G₀W₀ in our tests."], "values": {"refractive_index_at_long_wavelengths": 1.69, "electronic_permittivity": 2.87, "refractive_index_at_589_nm": 1.71, "refractive_index_at_589_nm_by_polarisation": {"at 50° from a": 1.65, "at 38° from b": 1.69, "at 43° from c": 1.79}, "birefringence_at_long_wavelengths": 0.124, "birefringence_at_589_nm": 0.14, "abbe_number": 45, "onset_of_direct_absorption_at_1_per_μm_eV": 5.25, "onset_above_band_gap_eV": 0.03, "onset_of_direct_absorption_at_10_per_μm_eV": 5.54, "direct_absorption_at_589_nm_per_μm": 0, "efficiency_of_an_ideal_solar_cell_0.5_μm_thick_by_direct_absorption_percent": 0.0}, "structure": {"cell": {"a": 6.488, "b": 8.085, "c": 10.794, "alpha": 97.88, "beta": 94.51, "gamma": 104.16}, "sites": [["C", "2i", -0.0023, 0.1656, 0.1914], ["C", "2i", 0.0232, 0.3508, 0.1664], ["C", "2i", 0.0433, 0.8555, 0.6713], ["C", "2i", 0.0623, 0.7357, 0.4688], ["C", "2i", 0.1806, 0.3302, 0.5661], ["C", "2i", 0.1934, 0.1746, 0.3589], ["C", "2i", 0.2066, 0.4122, 0.0897], ["C", "2i", 0.2239, 0.1256, 0.2232], ["C", "2i", 0.3038, 0.2698, 0.4644], ["C", "2i", 0.4172, 0.4073, 0.1606], ["C", "2i", 0.4211, 0.2214, 0.1703], ["C", "2i", 0.4318, 0.8712, 0.2551], ["H", "2i", 0.0511, 0.4373, 0.2568], ["H", "2i", 0.1191, 0.867, 0.4477], ["H", "2i", 0.1338, 0.9888, 0.6688], ["H", "2i", 0.1302, 0.6426, 0.8796], ["H", "2i", 0.1437, 0.6523, 0.4145], ["H", "2i", 0.1507, 0.9169, 0.9803], ["H", "2i", 0.1812, 0.3303, -0.0029], ["H", "2i", 0.2104, 0.5433, 0.0729], ["H", "2i", 0.2204, 0.2878, 0.6552], ["H", "2i", 0.227, 0.4719, 0.5861], ["H", "2i", 0.4143, 0.7351, 0.2604], ["H", "2i", 0.4289, 0.1534, 0.0765], ["H", "2i", 0.4363, 0.4815, 0.2556], ["H", "2i", 0.4403, 0.0841, 0.8015], ["H", "2i", 0.4777, 0.3144, 0.4759], ["H", "2i", 0.4681, 0.9447, 0.3506], ["H", "2i", 0.4358, 0.7807, 0.77], ["H", "2i", 0.4461, 0.5323, 0.8855], ["O", "2i", 0.1302, 0.7366, 0.5988], ["O", "2i", 0.1499, 0.9574, 0.8987], ["S", "2i", 0.1782, 0.8892, 0.1849]], "relaxed_in": "r²SCAN+rVV10", "starting_structure": "a measured one from the Crystallography Open Database"}, "ground_state": {"method": "r²SCAN+rVV10", "program": "dft", "energy_above_hull_meV_per_atom": 170, "magnetic_order": "none"}, "notes_on_the_results": {"notes": ["Every transition is moved up by 1.01 eV, which makes the least direct gap 5.25 eV, as in HSE06. The band gap in HSE06 is 5.22 eV, and without phonons nothing is absorbed between the two.", "The transition across r²SCAN+rVV10's least direct gap, at a point near k = (0.12, 0.1, −0.36), is weak: its Kane energy 2|p|²/m is 0.27 eV, as a mean over polarisations. The first transition at that point whose mean Kane energy is 1 eV or more lies 0.79 eV higher.", "Some polarisation reaches 1 per μm at 5.25 eV, and each has done so by 6.51 eV. But they don't all reach it at once until 6.75 eV.", "Up to 12 eV, the mean ε₂, smoothed by 0.1 eV, has peaks of 0.55 at 5.5 eV and 3.5 at 6.1 eV.", "The remaining notes are on the crystal's structure and ground state.", "Its volume ends 7% smaller than in the measured structure from which it began. The calculation leaves out thermal and zero-point expansion."]}, "run_times": {"this_property": ["HSE06 single point with band energies (66 atoms, 12 k-points, bands at 9 k-points): 51 s on 16 vCPUs (Intel Xeon).", "r²SCAN+rVV10 single point with independent-particle optics (66 atoms, 36 k-points, 18-point k-mesh for the optics, 227 bands, k·p interpolation between the k-points): 22 s on 16 vCPUs (AMD EPYC).", "r²SCAN+rVV10 single point with independent-particle optics (66 atoms, 36 k-points, 1 k-point for the optics, 94 empty bands): 34 s on 16 vCPUs (AMD EPYC).", "Together these used 29 vCPU-minutes."]}}